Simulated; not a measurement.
{"formula": "Se", "space_group": "P3_121", "property": "point defect", "of": {"defect": "interstitial Cu"}, "method": {"name": "r²SCAN+rVV10 supercell at one k-point, searched from several starting structures in PBEsol, corrected for its size, and set against HSE06's band edges", "program": "VASP 6.6.1, with our DFT code for the band edges and the permittivity, and pydefect 0.10.1 for the correction", "known_error": "This sort of defect wasn't checked systematically, but donors' levels deeper than 0.1 eV were 0.4 eV from measured ones on average, and anion vacancies' 0.6 eV; formation energies were 0.5 eV off for Schottky and Frenkel pairs, nearly all in halides, and a like calculation of neutral oxygen vacancies was 0.8 eV off."}, "notes": ["Charges from +3 to −3 were calculated, in a supercell of 54 atoms whose images lie 12.5 Å apart. There, at one mean-value k-point, away from Γ, VASP relaxed nine defect structures with PBEsol, and then, with r²SCAN+rVV10, the best at each charge that the defect held. A relaxation stops, often at its first step in the second functional, once it is predicted to gain under 4 meV more in the first or 8 meV in the second, and that gain is counted. One that runs out of steps may have up to 50 meV left. The size correction (after Kumagai and Oba) uses a static permittivity of 9.9 to 15.6 by axis."], "caution": "Some of these results are doubtful; see the notes after them.", "structure": {"cell": {"a": 4.299, "c": 5.036}, "sites": [["Se", "3a", 0.2282, 0, "1/3"]], "relaxed_in": "r²SCAN+rVV10", "starting_structure": "a measured one from the Crystallography Open Database"}, "values": {"host_band_gap_eV": 1.57, "stable_charges": [1, 0, -1, -3], "transition_levels": [{"charges": "+1/0", "above_valence_band_eV": 0.81, "below_conduction_band_eV": 0.76}, {"charges": "0/-1", "above_valence_band_eV": 1.05, "below_conduction_band_eV": 0.52}, {"charges": "-1/-3", "above_valence_band_eV": 1.5, "below_conduction_band_eV": 0.07}], "formation_energy_with_fermi_level_at_valence_band_top_eV": {"+1": 0.57, "0": 1.38, "-1": 2.43, "-2": 4.06, "-3": 5.43}, "formation_energy_with_fermi_level_in_mid_gap_eV": 1.36, "growth_for_these_energies": {"favours_the_defect": "most", "chemical_potentials_from_elements_at_0_K_eV": {"Cu": -0.44}, "in_equilibrium_with": ["solid CuSe₂ from the Materials Project"]}, "unpaired_electrons": {"+1": 0, "0": 1, "-1": 0, "-3": 0}, "capture_of_a_carrier": {"charge_before": 0, "captures": "hole", "zero_phonon_line_eV": 0.81, "relaxation_energy_eV": 0.53, "mean_phonon_energy_meV": 6, "huang_rhys_factor": 81.5, "classical_barrier_to_nonradiative_capture_eV": 0.04, "emission_peak_if_radiative_eV": null, "emission_width_at_300_K_eV": null}}, "ground_state": {"method": "r²SCAN+rVV10", "program": "our DFT code", "energy_above_hull_meV_per_atom": 0, "magnetic_order": "none"}, "notes_on_the_results": {"notes": ["Aligned by the mean electrostatic potential, HSE06's valence-band top lies 0.20 eV below r²SCAN+rVV10's, and its conduction-band bottom 0.31 eV above r²SCAN+rVV10's, whose gap is 1.06 eV with the supercell's settings. Unless it is said below, a deep level stays put while those edges move, so its depth changes by that edge's shift.", "The level (−1/−3) takes more than one electron at once (negative U), and there the charge −2 lies 0.13 eV higher.", "At a charge of +1, it has 5 Se at 2.33 to 2.69 Å. At a charge of 0, with one unpaired electron and 68% of the atoms' spin on two Se and one Cu, it has 4 Se at 2.35 to 2.54 Å, and one Se atom has moved 1.0 Å away from it. At a charge of −1, it has 5 Se at 2.38 to 2.66 Å, and 2 Se atoms have moved 0.7 to 0.9 Å off their sites. At a charge of −3, it has 4 Se at 2.40 to 2.47 Å, and one Se atom has moved 1.6 Å off its site.", "From its element at 0 K, whatever else that would form, it costs 0.44 eV less.", "At a charge of 0 the defect can capture a hole from the valence-band top, which frees 0.81 eV. The atoms then move, by 13.3 amu^½ Å in mass-weighted distance, and give 0.53 eV to phonons, so the emission peaks at 0.28 eV. By the forces that set off that motion, the phonons' mean energy is 6 meV, and so the Huang–Rhys factor is 81. That makes the band 0.14 eV wide at half its height in the cold, and 0.39 eV at 300 K. The two states' parabolas cross 0.04 eV up, which is the classical barrier to capture without light. Any error in HSE06's gap passes into these energies. Stiff modes rule the phonons' mean energy, so the Huang–Rhys factor is a lower bound. By these energies so much of what the capture frees goes to phonons that it would hardly give light, so its peak and width are only for information. In our tests in GaN, this method's emission peaks were 0.15 to 0.9 eV too low.", "Where Cu has a partly filled d or f shell, its levels are less sure, since r²SCAN misplaces such a shell. That near the conduction-band bottom, and at so high a charge, (−1/−3) may not lie in the gap at all, given the error of the correction for the cell's size.", "The level (−1/−3) lies inside r²SCAN's own conduction band, and would leave the gap if it moved with that edge to HSE06's. The charge 0 is stable by only 0.12 eV, which is within this method's error, so it may not be stable at all. Each charge's spin was chosen in PBEsol, at a k-point that splits degenerate levels, so a higher one may be the true one. Only the nearest neighbours are listed, so longer bonds may be left out.", "The remaining notes are on the crystal's structure and ground state.", "At its size, the gap in r²SCAN+rVV10 is typically 20 to 40% too narrow, by our tests, and can be under half the real one."]}, "run_times": {"this_property": ["Our DFT code, r²SCAN single point, 2 runs (3 atoms): 6 s (135 k-points) and 7 s (486 k-points) on 4 vCPUs (AMD EPYC).", "Our DFT code, r²SCAN single point with band energies, 6 runs (3 atoms): from 5 s (135 k-points, bands at 32 k-points) to 8 s (135 k-points, bands at 106 k-points) on 4 vCPUs (AMD EPYC), summing to 39 s.", "Our DFT code, HSE06 single point with band energies (3 atoms, 243 k-points, bands at 5 k-points): 43 s on 16 vCPUs (AMD EPYC).", "Our DFT code, r²SCAN DFPT Γ-point phonons, permittivity and Born charges with their ground state (3 atoms, 288 k-points, 12×12×12 k-mesh for the density and further k-points of its own for the field's response): 79 s on 4 vCPUs (AMD EPYC).", "pydefect, finite-size charge corrections, 13 runs: 2 to 3 s each on 4 vCPUs, summing to 30 s.", "Its runs, timed or not, include those on the perfect crystal, and any on an element, but not those behind its hull of competing phases."]}}